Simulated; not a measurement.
{"formula": "Fr2Cd2Te2S", "space_group": "C2/m", "property": "spin–orbit splittings at the band edges", "method": {"name": "r²SCAN with spin–orbit coupling", "program": "dft", "known_error": "In our tests on 11 semiconductors with no atom heavier than tellurium, r²SCAN's split-off energies were typically 5% under the measured ones (in Carrier and Wei, arXiv:cond-mat/0403409), while its gaps are usually too narrow, and its spin splittings have had only one test against measurement (Sakano et al., arXiv:1205.3005)."}, "notes": ["The bands, and so the gap, were made self-consistent with spin–orbit coupling, with no atom moved.", "The crystal has an inversion, which with time reversal keeps every level twofold, so no band's spins are split.", "The remaining notes are on the crystal's structure and ground state.", "Nearly all the compounds of Fr from which the hull is built are copies of like elements' compounds, so a missing competing phase is likelier than usual.", "The gap in r²SCAN+rVV10 is typically 20 to 30% too narrow, by our tests.", "With spin–orbit coupling a gap in r²SCAN+rVV10 is usually too narrow, so it needn't be nearer the real one than the gap without."], "values": {"r²SCAN_gap_without_the_coupling_eV": 1.96, "r²SCAN_gap_with_the_coupling_eV": 1.8, "valence_top_at": "Γ", "conduction_bottom_at": "Γ", "valence_split_off_energy_eV": 0.58, "valence_spin_splitting_meV": 0, "valence_spin_splitting_coefficient_α_eV_Å": 0, "conduction_spin_splitting_meV": 0, "conduction_spin_splitting_coefficient_α_eV_Å": 0}, "structure": {"cell": {"a": 14.722, "b": 4.659, "c": 9.098, "beta": 121.58}, "sites": [["Fr", "4i", 0.4425, 0, 0.6791], ["Cd", "4i", 0.1871, 0, 0.0693], ["Te", "4i", 0.1914, 0, 0.7495], ["S", "2a", 0, 0, 0]], "relaxed_in": "r²SCAN+rVV10", "starting_structure": "a guess, made by putting other elements into another crystal's structure, with its cell estimated from like compounds, by learned potentials and a fit to DFT's volumes"}, "ground_state": {"method": "r²SCAN+rVV10", "program": "dft", "energy_above_hull_meV_per_atom": 11, "magnetic_order": "none"}, "notes_on_the_results": {"notes": ["Without the coupling, the valence edge at Γ has three levels within 218 meV. With it, the second pair of levels there lies 151 meV lower than the first, and the third 673 meV lower. That fits one threefold level which the crystal field has split, with a split-off energy of 577 meV, though the levels' orbitals weren't examined.", "Without the coupling, the conduction edge isn't a threefold level that lies clear of the other bands, so it gets no split-off energy."]}, "run_times": {"this_property": ["r²SCAN single point, 2 runs (7 atoms): 18 s (45 k-points) and 45 s (144 k-points) on 4 vCPUs (Intel Xeon).", "r²SCAN single point with band energies, 2 runs (7 atoms, 45 k-points): 22 s (bands at 11 k-points) and 63 s (bands at 85 k-points) on 4 vCPUs (Intel Xeon).", "r²SCAN+SOC single point with band energies (7 atoms, 45 k-points, with a search for the band edges over many further k-points): 3.2 min on 16 vCPUs (Intel Xeon).", "Together these used 61 vCPU-minutes."]}}